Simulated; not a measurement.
{"formula": "CsLiAc2O4", "space_group": "Cmcm", "property": "refractive index and optical absorption", "method": {"name": "r²SCAN by independent particles, moved to HSE06's gap, without excitons, local fields, phonons or spin–orbit coupling", "program": "dft", "known_error": "In our tests on 54 crystals with direct gaps over 1.2 eV, it missed the refractive index measured below the gap by 3% on average, while Abbe numbers were about a quarter too high, and absorption near the edge was often only half the measured."}, "notes": ["Coordinates of k are in the reciprocal axes of the conventional cell.", "The remaining notes are on the crystal's structure and ground state.", "The gap in r²SCAN is typically 20 to 30% too narrow, by our tests.", "With spin–orbit coupling a gap in r²SCAN is usually too narrow, so it needn't be nearer the real one than the gap without."], "caution": "Some of these results are doubtful; see the notes after them.", "structure": {"cell": {"a": 3.854, "b": 13.02, "c": 12.374}, "sites": [["Cs", "4c", 0, 0.1004, 0.25], ["Li", "4c", 0, 0.813, 0.25], ["Ac", "8f", 0, 0.3677, 0.0567], ["O", "4a", 0, 0, 0], ["O", "4c", 0, 0.3894, 0.25], ["O", "8f", 0, 0.2459, 0.6027]], "relaxed_in": "r²SCAN", "starting_structure": "a calculated one from the Alexandria database"}, "values": {"refractive_index_at_long_wavelengths": 1.89, "electronic_permittivity": 3.56, "refractive_index_at_589_nm": 1.92, "refractive_index_at_589_nm_by_polarisation": {"along a": 1.92, "along b": 1.91, "along c": 1.93}, "birefringence_at_long_wavelengths": 0.013, "birefringence_at_589_nm": 0.014, "abbe_number": 37, "onset_of_direct_absorption_at_1_per_μm_eV": 4.88, "onset_above_band_gap_eV": 0.49, "onset_of_direct_absorption_at_10_per_μm_eV": 5.52, "direct_absorption_at_589_nm_per_μm": 0, "efficiency_of_an_ideal_solar_cell_0.5_μm_thick_by_direct_absorption_percent": 0.0}, "ground_state": {"method": "r²SCAN", "program": "dft", "energy_above_hull_meV_per_atom": 14, "magnetic_order": "none"}, "notes_on_the_results": {"notes": ["Every transition is moved up by 0.90 eV, which makes the least direct gap 4.49 eV, as in HSE06. The band gap in HSE06 is 4.39 eV, and without phonons nothing is absorbed between the two.", "The transition across r²SCAN's least direct gap, at the zone-boundary point k = (0, 1, 0), is forbidden or nearly so: its Kane energy 2|p|²/m is under 0.01 eV. The first transition at that point whose mean Kane energy is 1 eV or more lies 0.84 eV higher.", "Direct absorption that is under 1 per μm, but can still matter in a thick piece, begins at the least direct gap of 4.49 eV.", "Some polarisation reaches 1 per μm at 4.85 eV, and at 5.03 eV all of them do, a spread of 0.18 eV. By axis, it is first reached at 4.85 eV along a, 4.93 eV along b and 5.03 eV along c.", "Up to 11 eV, the mean ε₂, smoothed by 0.1 eV, has peaks of 3.9 at 7.7 eV and 4.0 at 9.7 eV.", "Spin–orbit coupling, which is left out, narrows the least direct gap by 0.19 eV, and may move the onsets by as much.", "The onsets share the error of HSE06's gap. In our tests on crystals other than halides to which it gave 4 to 6 eV, HSE06 missed 14 measured band gaps by 0.4 eV on average, nearly always too narrow, and 28 edges of absorption by as much, either way."]}, "run_times": {"this_property": ["HSE06 single point with band energies (16 atoms, 24 k-points, bands at 3 k-points): 15 s on 32 vCPUs (Intel Xeon).", "r²SCAN single point with independent-particle optics, 2 runs (16 atoms, 80 k-points): 52 s (1 k-point for the optics, 81 empty bands) and 12 min (109 empty bands, k·p interpolation between the k-points) on 4 vCPUs (Intel Xeon).", "Together these used 59 vCPU-minutes."]}}